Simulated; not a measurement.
{"formula": "YMnO3", "space_group": "P6_3cm", "property": "relaxed structure and ground state", "method": {"name": "r²SCAN+D4", "program": "dft", "in_general": "The crystal is relaxed with density functional theory in a plane-wave PAW code, using r²SCAN+D4, with spin. That is r²SCAN, a meta-GGA functional, with the D4 correction for dispersion forces. DFT starts from a learned potential's guess (PET-MAD or PET-OMat) where that lies near the starting structure, and from the starting structure too where the guess goes far. A few collinear magnetic orders are tried wherever a moment survives, and the relaxation keeps the starting symmetry unless such an order lowers it. All this is at 0 K, for perfectly ordered crystals, without zero-point energy, spin–orbit coupling or a Hubbard U. D4 adds an attraction between pairs of atoms, whose strength goes by their elements, their numbers of neighbours and their estimated charges, and a term for triples. For many elements the pairs' strength can change abruptly with the number of neighbours, which put steps of up to 40 meV per atom in the energies of their measured crystals as we scaled the cells. Such steps turned up with Be, Na, Mg, K, Ca, Cr, Mn, Fe, Co, Ni, Rb, Sr, Tc, Ru, Pd, In, Sn, Cs, Ba, Eu, Re, Os, Tl and Pb, though seldom with some of them. Smaller ones, of up to about 7 meV per atom, also turned up with some of the other elements, most often Mo and W."}, "notes": ["The dispersion term of r²SCAN+D4 can change abruptly with an atom's number of neighbours. As we scaled measured crystals' cells, this put steps of up to 36 meV per atom in the energies of some with Mn. We didn't check this crystal or its elements' references for such a step. One could make its cell and energy wrong."], "values": {"volume_Å3_per_atom": 12.27, "density_g_per_cm3": 5.19, "formation_energy_eV_per_atom": -3.082, "band_gap_eV": 1.0, "least_direct_gap_eV": 1.0, "magnetic_order": "ferrimagnetic", "net_spin_moment_μB_per_formula_unit": 1.33, "largest_atomic_spin_moment_μB": 3.17}, "structure": {"cell": {"a": 6.1, "c": 11.429}, "sites": [["Y", "2a", 0, 0, 0], ["Y", "4b", "1/3", "2/3", 0.0451], ["Mn", "6c", 0.3339, 0, 0.2761], ["O", "2a", 0, 0, 0.2987], ["O", "4b", "1/3", "2/3", 0.2575], ["O", "6c", 0.3059, 0, 0.1135], ["O", "6c", 0.3602, 0, 0.4386]], "relaxed_in": "r²SCAN+D4", "starting_structure": "a measured one from the Crystallography Open Database", "before_relaxation": {"space_group": "P6_3cm", "cell": {"a": 6.139, "c": 11.407}, "sites": [["Y", "2a", 0, 0, 0], ["Y", "4b", "1/3", "2/3", 0.0408], ["Mn", "6c", 0.3352, 0, 0.2743], ["O", "2a", 0, 0, 0.2961], ["O", "4b", "1/3", "2/3", 0.2557], ["O", "6c", 0.3083, 0, 0.1116], ["O", "6c", 0.3587, 0, 0.4371]]}}, "measured": ["Measured at 293 K: a = 6.139 Å and c = 11.407 Å (Acta Crystallographica C, 2001; COD 2011820). The relaxed volume is 1.1% smaller. In the measured cell, the relaxed fractional coordinates put every atom within 0.03 Å of its measured place."], "notes_on_the_results": {"notes": ["Relaxed YMnO₃: space group P6_3cm, 30 atoms in the primitive cell, 12.27 Å³ per atom, 5.19 g/cm³", "Neighbours: Y1 and Y2 have 7 O at 2.26 to 2.43 Å. Mn has 5 O at 1.86 to 2.05 Å [MnO₅ trigonal bipyramid]. O1 and O2 have 3 Mn at 2.04 to 2.05 Å and 1 Y at 2.30 to 2.43 Å. O3 and O4 have 1 Mn at 1.86 to 1.87 Å and 3 Y at 2.26 to 2.31 Å. The shortest Y–Mn distance is 3.27 Å, Mn–Mn 3.52 Å and Y–Y 3.52 Å.", "Formation energy: −3.082 eV per atom, from hcp Y (space group P6_3/mmc, ferromagnetic in r²SCAN+D4, unlike the real metal; the moments lower it by about 40 meV per atom), antiferromagnetic δ-Mn (space group Im-3m, not its usual form) and O₂ molecules.", "Magnetism: undecided, since the lowest states are too close to rank with confidence. One has opposed spins and no net moment, and the results here are for another, which is ferrimagnetic, with a net moment of 1.33 μB per formula unit (μ₀M = 0.253 T). Spins are opposed in 2/3 of the Mn–Mn pairs at 3.52 Å. The moments within atomic spheres, whose radii are about 0.4 of each atom's shortest bond and so grow with it, are Mn 3.17 and −3.10 μB.", "This is the lowest state found from 13 collinear starts. On the structure relaxed from parallel spins, rougher runs with fewer k-points give the states these energies in meV per Mn, by the share of Mn–Mn pairs that are opposed: this order (2/3 at 3.54 Å and 4/9 at 6.06 Å), −40; 2/3 at 3.54 Å and 5/9 at 6.06 Å, −40; 2/3 at 3.54 Å and 2/3 at 6.06 Å, −37; 4/9 at 3.54 Å and 2/9 at 6.06 Å, −23; parallel, 0. With each relaxed and with the full k-points, this state lies 42 meV per Mn below parallel spins. The list leaves out further states, from −22 up. In the list, the state at 0 is a metal.", "Band gap (r²SCAN+D4): 1.00 eV, direct, at Γ. Both edges belong to the majority spin."], "on_the_method": {"caveats": ["Its ground state is ferrimagnetic by opposed spins, unequal in size or number, on sites that are all alike in the starting structure."]}}, "run_times": {"this_calculation": ["r²SCAN+D4 single point (30 atoms, 32 k-points, spin-polarised): 36 s on 4 vCPUs (AMD EPYC).", "r²SCAN+D4 single point, 20 runs (spin-polarised): from 7 s (30 atoms, 75 k-points, light settings) to 2.7 min (60 atoms, 54 k-points, light settings) on 16 vCPUs, summing to 16 min.", "r²SCAN+D4 relaxation, 4 runs (spin-polarised): from 27 s (30 atoms, 75 k-points, 5 steps) to 65 s (60 atoms, 24 k-points, 6 steps) on 16 vCPUs, summing to 2.7 min.", "r²SCAN+D4 single point with band energies, 2 runs (30 atoms, 144 k-points, spin-polarised): 60 s (bands at 14 k-points) and 1.7 min (bands at 107 k-points) on 16 vCPUs (AMD EPYC).", "Together these used 5.7 vCPU-hours."]}}